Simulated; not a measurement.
{"formula": "C17H15CuNO4", "space_group": "P-1", "property": "relaxed structure and formation energy", "method": {"name": "r²SCAN+rVV10", "program": "dft", "known_error": "On molecular and organic crystals with hydrogen in our tests, none with a Hubbard U, it put 14 formation energies 0.1 eV per atom below their measured enthalpies, and made volumes 5% too small, on average. Its competing phases and elements may have used any of our builds. Put on one zero, their energies agreed within 0.13 meV per atom in nine of ten, but about one magnetic run in fifty ended in another state."}, "notes": ["The hull is built from a list of measured and predicted phases of these elements, in the same method. Most of those were relaxed by a learned potential and then loosely by DFT, which in a few left the potential's cell as it was.", "In our tests the cohesive energies of 22 transition metals missed by 0.4 eV per atom on average, and a compound carries its elements' errors in proportion.", "The formation energy leaves out zero-point energy, which matters with so much hydrogen.", "The cohesive energy is relative to free atoms, and not to free molecules.", "An organic compound can lie far above the hull and still keep, since its bonds change only over high barriers.", "The groups are judged by their atoms' distances, and leave out bonds to metals.", "A label such as H1 counts that element's sites, in the structure's order.", "The formation energy is relative to N₂ molecules, H₂ molecules, fcc Cu, graphite and O₂ molecules.", "Our list of phases has no other structure of this formula, so none was compared.", "r²SCAN binds monovalent Cu in oxides too weakly against divalent Cu and the metal, by about 0.1 eV for each Cu atom in our test against measurement. So it makes Cu₂O unstable against CuO and Cu, though the real one is stable.", "Without a U, the gap in r²SCAN+rVV10 of a compound with moments on an open d shell can be several times too narrow.", "r²SCAN+rVV10 can choose the wrong magnetic order, or give one to a crystal that really has none."], "caution": "Some of these results are doubtful; see the notes after them.", "values": {"formation_energy_eV_per_atom": -0.245, "energy_above_hull_meV_per_atom": 166, "cohesive_energy_eV_per_atom": 5.15, "band_gap_eV": 1.47, "gap_is_direct": true, "least_direct_gap_eV": 1.47, "density_g_per_cm3": 1.66, "volume_Å3_per_atom": 9.52, "magnetic_order": "antiferromagnetic", "kind_of_order_is_decided_in_this_method": true, "net_moment_μB_per_formula_unit": 0.0, "covalent_groups_of_non_metals_per_formula_unit": {"C13H9N": 1, "C2H3O2": 2}, "dimensions_of_bonding": 0, "is_polar": false, "nearest_neighbours_Å": {"H–C": 1.08, "C–O": 1.26, "N–C": 1.3, "C–C": 1.37, "Cu–O": 1.97}, "neighbours": {"N": "2 C at 1.30 and 1.38 Å (118° apart) and 1 Cu at 2.21 Å", "H1, H2, H3, H4, H5, H6, H7, H8, H9, H10, H11, H12, H13, H14 and H15": "1 C at 1.08 to 1.09 Å", "Cu": "4 O (2 at 1.97, 1 at 1.98 and 1 at 1.99 Å), 1 N at 2.21 Å and 1 Cu at 2.60 Å [CuO₄N square pyramid]", "C1, C2, C4, C7, C13, C14, C16 and C17": "1 H at 1.08 to 1.09 Å and 2 C at 1.37 to 1.41 Å (C–C–C 119 to 121°)", "C3 and C10": "2 O at 1.26 to 1.27 Å (126° apart) and 1 C at 1.51 Å", "C5": "1 N at 1.38 Å and 2 C at 1.40 and 1.42 Å", "C6 and C15": "3 H at 1.09 Å and 1 C at 1.51 Å", "C8": "1 H at 1.09 Å, 1 N at 1.30 Å and 1 C at 1.42 Å (N–C–C 125°)", "C9, C11 and C12": "3 C at 1.40 to 1.44 Å", "O1, O2, O3 and O4": "1 C at 1.26 to 1.27 Å and 1 Cu at 1.97 to 1.99 Å (C–O–Cu 119 to 125°)"}, "lowest_mixture_of_other_formulas": [{"formula": "C", "share_of_atoms": 0.421}, {"formula": "H2O", "space_group": "R-3", "share_of_atoms": 0.237, "formation_energy_eV_per_atom": -1.067, "structure_is_from": "the Materials Project"}, {"formula": "NH3·H2O", "space_group": "Pbca", "share_of_atoms": 0.184, "formation_energy_eV_per_atom": -0.675}, {"formula": "CH4", "space_group": "I-43m", "share_of_atoms": 0.132, "formation_energy_eV_per_atom": -0.258, "structure_is_from": "the Materials Project"}, {"formula": "Cu", "share_of_atoms": 0.026}], "energy_above_that_mixture_meV_per_atom": 166}, "structure": {"cell": {"a": 7.85, "b": 8.444, "c": 11.784, "alpha": 74.2, "beta": 74.71, "gamma": 82.29}, "sites": [["N", "2i", 0.1429, 0.0232, 0.1894], ["H", "2i", -0.0111, 0.5387, 0.1647], ["H", "2i", -0.0015, 0.7463, 0.2772], ["H", "2i", 0.13, 0.4506, 0.5717], ["H", "2i", 0.119, 0.5982, 0.942], ["H", "2i", 0.2144, 0.2464, 0.1896], ["H", "2i", 0.3427, 0.5238, 0.5181], ["H", "2i", 0.2703, 0.8504, 0.8359], ["H", "2i", 0.2365, 0.4928, 0.6751], ["H", "2i", 0.3861, 0.4333, 0.0186], ["H", "2i", 0.4367, 0.044, 0.7612], ["H", "2i", 0.4377, 0.3344, 0.4048], ["H", "2i", 0.4084, 0.7028, 0.3194], ["H", "2i", 0.4379, 0.5009, 0.1955], ["H", "2i", 0.509, 0.7972, 0.4616], ["H", "2i", 0.4337, 0.8504, 0.6046], ["Cu", "2i", 0.0389, 0.998, 0.3861], ["C", "2i", 0.0537, 0.6522, 0.118], ["C", "2i", 0.0599, 0.7655, 0.1814], ["C", "2i", 0.1366, 0.7073, 0.5558], ["C", "2i", 0.1288, 0.6847, 0.9927], ["C", "2i", 0.1451, 0.9121, 0.1219], ["C", "2i", 0.2168, 0.5329, 0.5835], ["C", "2i", 0.2154, 0.8264, 0.9331], ["C", "2i", 0.2203, 0.1602, 0.1347], ["C", "2i", 0.2287, 0.9419, 0.9961], ["C", "2i", 0.2895, 0.1226, 0.477], ["C", "2i", 0.313, 0.2014, 0.0108], ["C", "2i", 0.3214, 0.0899, 0.9389], ["C", "2i", 0.3979, 0.3497, 0.9612], ["C", "2i", 0.4217, 0.1288, 0.8181], ["C", "2i", 0.4577, 0.2061, 0.4538], ["C", "2i", 0.4937, 0.3861, 0.8426], ["C", "2i", 0.5073, 0.2733, 0.7718], ["O", "2i", 0.0757, 0.7751, 0.6426], ["O", "2i", 0.1363, 0.7719, 0.4456], ["O", "2i", 0.192, 0.0936, 0.5835], ["O", "2i", 0.2583, 0.0897, 0.3865]], "relaxed_in": "r²SCAN+rVV10", "before_relaxation": {"source": "a measured one from the Crystallography Open Database", "space_group": "P-1", "cell": {"a": 8.038, "b": 8.813, "c": 11.844, "alpha": 75.61, "beta": 73.9, "gamma": 83.26}, "sites": [["N", "2i", 0.1472, 0.0202, 0.1873], ["H", "2i", 0.0099, 0.5749, 0.1408], ["H", "2i", 0.0171, 0.7568, 0.2525], ["H", "2i", 0.1056, 0.4905, 0.6371], ["H", "2i", 0.1274, 0.6357, 0.9336], ["H", "2i", 0.223, 0.2218, 0.1817], ["H", "2i", 0.2365, 0.517, 0.509], ["H", "2i", 0.2795, 0.8562, 0.8415], ["H", "2i", 0.2902, 0.5492, 0.6182], ["H", "2i", 0.3875, 0.4094, 0.0125], ["H", "2i", 0.4179, 0.0729, 0.7636], ["H", "2i", 0.4183, 0.2993, 0.4825], ["H", "2i", 0.4416, 0.699, 0.3089], ["H", "2i", 0.4593, 0.5303, 0.1864], ["H", "2i", 0.4838, 0.8658, 0.497], ["H", "2i", 0.498, 0.7789, 0.6269], ["Cu", "2i", 0.0445, 0.9952, 0.3828], ["C", "2i", 0.0628, 0.6692, 0.1031], ["C", "2i", 0.0689, 0.7778, 0.1699], ["C", "2i", 0.1258, 0.7234, 0.5528], ["C", "2i", 0.1373, 0.7045, 0.9793], ["C", "2i", 0.1506, 0.9147, 0.1147], ["C", "2i", 0.196, 0.5544, 0.582], ["C", "2i", 0.2245, 0.838, 0.9235], ["C", "2i", 0.226, 0.1514, 0.1341], ["C", "2i", 0.2313, 0.9479, 0.9897], ["C", "2i", 0.2762, 0.1239, 0.479], ["C", "2i", 0.3151, 0.1948, 0.0107], ["C", "2i", 0.3219, 0.0932, 0.9361], ["C", "2i", 0.3956, 0.3397, 0.9635], ["C", "2i", 0.4131, 0.1382, 0.8153], ["C", "2i", 0.4434, 0.2017, 0.4574], ["C", "2i", 0.4854, 0.3757, 0.8449], ["C", "2i", 0.4953, 0.2753, 0.7714], ["O", "2i", 0.0665, 0.7905, 0.6368], ["O", "2i", 0.1338, 0.7817, 0.4446], ["O", "2i", 0.1826, 0.0912, 0.5844], ["O", "2i", 0.2561, 0.0831, 0.3899]]}}, "measured": ["The calculation began from the structure of COD 1565197 (Inorganica Chimica Acta, 2020, doi:10.1016/j.ica.2020.119553)."], "notes_on_the_results": {"notes": ["DFT reaches this structure both by itself and after a learned potential has taken the relaxation's first steps. No distortion of lower symmetry was looked for, except any that an order of spins or orbitals brings, so the crystal may be unstable against one.", "Some of its opposed spins lie within one molecule or ion, so they may only be paired there, with no long-range order.", "Its volume ends 7% smaller than in the measured structure from which it began. The calculation leaves out thermal and zero-point expansion.", "The strongest bonds, judged by their lengths, form separate Cu₂C₃₄O₈N₂H₃₀ groups, and the shortest contact between those is H–H at 2.12 Å. Between atoms other than H it is C–C at 3.23 Å.", "The band gap is direct, at the zone-boundary point k = (0.5, 0.5, 0). The conduction bands are as low at the zone-boundary point k = (0.5, 0.5, 0.5), to within 0.01 eV. Here k is in the reciprocal axes of the conventional cell."]}, "run_times": {"relaxation_and_ground_state": ["The learned potential PET-MAD, first guess at the structure, which DFT may not use (76 atoms): 82 s on 4 vCPUs (AMD EPYC).", "r²SCAN+rVV10 single point, 23 runs: from 9 s (76 atoms, 12 k-points, light settings) to 64 s (152 atoms, 6 k-points, spin-polarised, light settings) on 16 vCPUs (Intel Xeon), summing to 11 min.", "r²SCAN+rVV10 relaxation, 6 runs (76 atoms, spin-polarised): from 55 s (32 k-points, 2 steps) to 4.9 min (30 k-points, 14 steps) on 16 vCPUs (Intel Xeon), summing to 17 min.", "r²SCAN+rVV10 single point with band energies, 2 runs (76 atoms, 72 k-points, spin-polarised): 4.3 min (bands at 60 k-points) and 6.6 min (bands at 93 k-points) on 16 vCPUs (Intel Xeon).", "Together these used 11 vCPU-hours."]}}